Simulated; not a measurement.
{"formula": "ScRh4ZnIn2", "space_group": "P4/mmm", "property": "plasma frequency and Fermi velocity", "method": {"name": "r²SCAN", "program": "The DFT code and BoltzTraP2 26.3.1", "known_error": "In our tests on 28 metals, its plasma frequencies missed the measured ones by 13% in the median and were mostly too high, most of all in the magnets Fe and FeSn, at 1.7 and 2.6 times the measured."}, "notes": ["BoltzTraP2 interpolated the bands from 396 irreducible k-points. The sums over the Fermi surface are at 300 K, without spin–orbit coupling. The plasma frequency is Drude's, unscreened. All electrons are taken to have one mean free path λ, which isn't calculated. Correlations that make electrons heavier are left out."], "structure": {"cell": {"a": 4.442, "c": 6.321}, "sites": [["Sc", "1a", 0, 0, 0], ["Rh", "4i", 0, 0.5, 0.2581], ["Zn", "1d", 0.5, 0.5, 0.5], ["In", "1b", 0, 0, 0.5], ["In", "1c", 0.5, 0.5, 0]], "relaxed_in": "r²SCAN", "starting_structure": "a calculated one from the Open Quantum Materials Database"}, "values": {"plasma_frequency_eV": 3.63, "rms_fermi_velocity_1e5_m_per_s": 6.81, "resistivity_times_mean_free_path_1e-16_ohm_m2": 27.7, "lowest_plasma_frequency_eV": 3.56, "highest_plasma_frequency_eV": 3.66, "resistivity_times_mean_free_path_along_best_axis_1e-16_ohm_m2": 27.5, "resistivity_times_mean_free_path_along_worst_axis_1e-16_ohm_m2": 28.3}, "ground_state": {"method": "r²SCAN", "program": "dft", "energy_above_hull_meV_per_atom": 0, "magnetic_order": "none"}, "notes_on_the_results": {"notes": ["The plasma frequency is 3.66 eV in the ab plane and 3.56 along c, with a root mean square of 3.63. On their own k-mesh, these sums have 0.17 states per eV and atom at the Fermi level.", "The resistivity times λ is 27.5 × 10⁻¹⁶ Ω m² in the ab plane and 28.3 along c, with a harmonic mean of 27.7."]}, "run_times": {"this_property": ["r²SCAN single point with band energies, 2 runs (8 atoms, 392 k-points): 21 s (bands at 168 k-points) and 23 s (bands at 72 k-points) on 4 vCPUs (AMD EPYC).", "r²SCAN single point with band energies, 3 runs (8 atoms, 392 k-points): from 8 s (bands at 320 k-points) to 12 s (bands at 396 k-points) on 16 vCPUs (AMD EPYC), summing to 30 s.", "BoltzTraP2, band interpolation and Boltzmann transport, 3 runs (8 atoms): from 9 s (6 bands, 72 irreducible k-points) to 12 s (7 bands, 168 irreducible k-points) on 4 vCPUs (AMD EPYC), summing to 30 s.", "Together these used 13 vCPU-minutes."]}}